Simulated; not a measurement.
{"formula": "Na2PaPo3", "space_group": "C2/m", "property": "refractive index and optical absorption", "method": {"name": "r²SCAN+rVV10 by independent particles, moved to HSE06's gap, without excitons, local fields, phonons or spin–orbit coupling", "program": "dft", "known_error": "We have no test on magnets, and in our tests on 54 other crystals with direct gaps over 1.2 eV, it missed the refractive index measured below the gap by 3% on average."}, "notes": ["Spin–orbit coupling, which is left out, splits a partly filled f shell, and may change the gap and this spectrum markedly.", "The onsets share the error of HSE06's gap. We have no test on such magnets, and in our tests on four magnetic dioxides of actinides HSE06 missed the measured gap by 0.3 eV on average.", "Coordinates of k are in the reciprocal axes of the conventional cell.", "The remaining notes are on the crystal's structure and ground state.", "Nearly all the compounds of Po from which the hull is built are copies of like elements' compounds, so a missing competing phase is likelier than usual.", "Few compounds of Pa have been made, so a missing competing phase is likelier than usual.", "A partly filled 5f shell has several states in r²SCAN, and a calculation can end in one that is up to 0.1 eV per atom above the lowest, with another gap and another ranking of the magnetic orders.", "With moments on an open 5f shell, the gap in r²SCAN+rVV10 was typically one to two thirds of HSE06's in our tests, both without spin–orbit coupling, which may narrow them.", "With spin–orbit coupling a gap in r²SCAN+rVV10 is usually too narrow, so it needn't be nearer the real one than the gap without.", "r²SCAN+rVV10 can choose the wrong magnetic order, or give one to a crystal that really has none."], "caution": "Some of these results are doubtful; see the notes after them.", "structure": {"cell": {"a": 7.967, "b": 13.809, "c": 7.99, "beta": 109.5}, "sites": [["Na", "2a", 0, 0, 0], ["Na", "2d", 0, 0.5, 0.5], ["Na", "4g", 0, 0.3373, 0], ["Pa", "4h", 0, 0.1673, 0.5], ["Po", "4i", 0.2347, 0, 0.7412], ["Po", "8j", 0.2463, 0.173, 0.2593]], "relaxed_in": "r²SCAN+rVV10", "starting_structure": "a guess, made by putting other elements into another crystal's structure, with its cell estimated from like compounds, by learned potentials and a fit to DFT's volumes"}, "values": {"refractive_index_at_long_wavelengths": 2.59, "electronic_permittivity": 6.7, "refractive_index_at_589_nm": 2.84, "refractive_index_at_589_nm_by_polarisation": {"perpendicular to the ab plane": 2.71, "along b": 2.9, "along a": 2.91}, "birefringence_at_long_wavelengths": 0.129, "birefringence_at_589_nm": 0.202, "abbe_number": null, "onset_of_direct_absorption_at_1_per_μm_eV": 2.48, "onset_above_band_gap_eV": 0.44, "onset_of_direct_absorption_at_10_per_μm_eV": 3.04, "direct_absorption_at_589_nm_per_μm": 0.68, "efficiency_of_an_ideal_solar_cell_0.5_μm_thick_by_direct_absorption_percent": 11.0}, "ground_state": {"method": "r²SCAN+rVV10", "program": "dft", "energy_above_hull_meV_per_atom": 0, "magnetic_order": "antiferromagnetic"}, "notes_on_the_results": {"notes": ["Every transition is moved up by 1.11 eV, which makes the least direct gap 2.05 eV, as in HSE06. That is also its band gap.", "The transition across r²SCAN+rVV10's least direct gap, at the zone-boundary point k = (0.5, 0.5, −0.5), is forbidden or nearly so: its Kane energy 2|p|²/m is under 0.01 eV. The first transition at that point whose mean Kane energy is 1 eV or more lies 1.89 eV higher.", "Direct absorption that is under 1 per μm, but can still matter in a thick piece, begins at the least direct gap of 2.05 eV.", "Some polarisation reaches 1 per μm at 2.46 eV, and at 2.65 eV all of them do, a spread of 0.19 eV. The first polarisation lies nearly perpendicular to the ab plane and the last at 25° from c, 50° apart. In between, the strongest absorption falls back to 0.62 per μm, at 2.60 eV.", "Up to 9 eV, the mean ε₂, smoothed by 0.1 eV, has peaks of 11 at 4.0 eV and 9.6 at 6.5 eV.", "Light of 589 nm lies above the direct gap, so the index there is the real part of a complex one, which we haven't tested and which can change fast with the wavelength. The mean index rises by 0.2296 from 656 to 486 nm, for an Abbe number of 8.0, which doesn't count, since the crystal absorbs at or near those wavelengths.", "Sunlight (AM1.5G) offers 13.5 mA/cm² above the band gap of 2.05 eV, of which a film 500 nm thick on a mirror, with no reflection at its front, absorbs 6.9. With only the radiative loss of a perfect absorber with that gap, a film's efficiency would be 11.0%. That is as uncertain as the absorption near the edge.", "The shift exceeds the gap that it corrects, so the strength of the absorption near the edge is uncertain. Where that absorption is strong, the index is uncertain too, even at long wavelengths. In a magnet one shift for all transitions is crude, and those within an ion's own shell, which colour many such crystals, are missing. With Pa and Po, spin–orbit coupling could lower the edge by anything from almost nothing to about 1.2 eV, and no value from this spectrum is corrected for that. If p, d or f levels of Pa and Po form a band edge, spin–orbit coupling mixes them, which can brighten a weak or forbidden transition, though not one that parity forbids, and can shrink the spread between polarisations. r²SCAN+rVV10 misplaces the f levels of Pa, so the transitions from or to them are unreliable.", "The remaining notes are on the crystal's structure and ground state.", "The ground state's moments on protactinium are the spins alone, without the orbital moments that spin–orbit coupling brings. The real moments on protactinium, and their order, may be quite different, or they may vanish."]}, "run_times": {"this_property": ["HSE06 single point with band energies, 2 runs (12 atoms, 3×3×3 k-mesh, bands at 6 k-points, spin-polarised): 5.3 to 6.9 min each on 16 vCPUs (AMD EPYC).", "PBEsol+U single point, 2 runs (12 atoms, 8 k-points, spin-polarised): 12 s to 2.1 min each on 4 vCPUs (AMD EPYC).", "PBEsol+U search for the lowest filling of the orbitals (12 atoms, 8 k-points, spin-polarised, light settings): 2.5 min on 4 vCPUs (AMD EPYC).", "r²SCAN+rVV10 single point with independent-particle optics, 2 runs (12 atoms, 96 k-points, spin-polarised): 75 s (1 k-point for the optics, 45 empty bands) and 17 min (95 empty bands, k·p interpolation between the k-points) on 16 vCPUs (AMD EPYC).", "Together these used 8.4 vCPU-hours."]}}